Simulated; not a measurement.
{"formula": "Cu5FeCl12", "space_group": "P-1", "property": "electric field gradients and quadrupole couplings", "method": {"name": "r²SCAN+U+rVV10 (U = 3 eV on Cu and 2.5 eV on Fe)", "program": "dft", "known_error": "In our tests on 74 crystals, none a known magnet or with a U, 83 quadrupole couplings lay typically 10% from the measured ones, but small ones can be far off, and in four salts with nearly degenerate d orbitals Fe's Mössbauer splittings were mostly 1.6 to 3 times too large."}, "notes": ["The gradients are for atoms at rest. Vzz is the tensor's principal value of largest size. A coupling is the size of eQVzz/h, for the isotope's tabulated quadrupole moment Q (Stone, IAEA, INDC(NDS)-0833, 2021). A site's number counts its element's sites in the structure's order.", "The gradients are those of the magnetic state, whose order, uneven filling of the orbitals or slight distortion can give a site a gradient or an asymmetry that the structure's symmetry forbids. Where it makes a site's atoms differ, the largest is given. An NQR line leaves out the hyperfine field of that order, which would split it.", "The remaining notes are on the crystal's structure and ground state.", "The crystal's structure is within 0.1 Å of space group C2/m.", "In our tests on five chlorides and bromides, the gap in r²SCAN with a U was up to 1.5 eV too narrow.", "r²SCAN+U+rVV10 can choose the wrong magnetic order, or give one to a crystal that really has none.", "Where Cu is beyond divalent, the gap and the moments can be false: r²SCAN with a U gave both to LaCuO₃, whose films are paramagnetic metals (Wang et al., arXiv:2504.07369, 2025).", "With a U, an order of the d orbitals can distort a crystal far more than it really does."], "caution": "Some of these results are doubtful; see the notes after them.", "values": {"sites": {"Cu1": {"Vzz_1e21_V_per_m2": -13.7, "asymmetry": 0.06, "Vzz_axis": "at 90° to its shortest bond (to Cl)", "isotope": "63Cu", "quadrupole_coupling_size_MHz": 72.8, "highest_NQR_line_MHz": 36.4}, "Cu2": {"Vzz_1e21_V_per_m2": -14.8, "asymmetry": 0.06, "Vzz_axis": "at 87° to its shortest bond (to Cl)", "isotope": "63Cu", "quadrupole_coupling_size_MHz": 78.6, "highest_NQR_line_MHz": 39.3}, "Cu3": {"Vzz_1e21_V_per_m2": -14.2, "asymmetry": 0.05, "Vzz_axis": "at 90° to its shortest bond (to Cl)", "isotope": "63Cu", "quadrupole_coupling_size_MHz": 75.7, "highest_NQR_line_MHz": 37.9}, "Fe": {"Vzz_1e21_V_per_m2": 16.6, "asymmetry": 0.55}, "Cl1": {"Vzz_1e21_V_per_m2": -10.5, "asymmetry": 0.4, "isotope": "35Cl", "quadrupole_coupling_size_MHz": 20.8, "highest_NQR_line_MHz": 10.7}, "Cl2": {"Vzz_1e21_V_per_m2": -7.48, "asymmetry": 0.62, "isotope": "35Cl", "quadrupole_coupling_size_MHz": 14.8, "highest_NQR_line_MHz": 7.85}, "Cl3": {"Vzz_1e21_V_per_m2": 8.24, "asymmetry": 0.95, "isotope": "35Cl", "quadrupole_coupling_size_MHz": 16.3, "highest_NQR_line_MHz": 9.29}, "Cl4": {"Vzz_1e21_V_per_m2": -10.3, "asymmetry": 0.53, "isotope": "35Cl", "quadrupole_coupling_size_MHz": 20.4, "highest_NQR_line_MHz": 10.7}, "Cl5": {"Vzz_1e21_V_per_m2": -10.6, "asymmetry": 0.4, "isotope": "35Cl", "quadrupole_coupling_size_MHz": 20.9, "highest_NQR_line_MHz": 10.7}, "Cl6": {"Vzz_1e21_V_per_m2": 9.42, "asymmetry": 0.72, "isotope": "35Cl", "quadrupole_coupling_size_MHz": 18.6, "highest_NQR_line_MHz": 10.1}}}, "structure": {"cell": {"a": 5.976, "b": 6.009, "c": 11.789, "alpha": 97.34, "beta": 96.88, "gamma": 113.25}, "sites": [["Cu", "1a", 0, 0, 0], ["Cu", "2i", 0.1727, 0.8353, 0.5007], ["Cu", "2i", 0.3328, 0.667, 0], ["Fe", "1h", 0.5, 0.5, 0.5], ["Cl", "2i", 0.0013, 0.335, 0.118], ["Cl", "2i", 0.1023, 0.1029, 0.3906], ["Cl", "2i", 0.245, 0.5924, 0.6225], ["Cl", "2i", 0.3332, 0.3329, 0.8812], ["Cl", "2i", 0.3344, 0.0016, 0.1178], ["Cl", "2i", 0.4096, 0.7597, 0.3767]], "relaxed_in": "r²SCAN+U+rVV10 (U = 3 eV on Cu and 2.5 eV on Fe)", "starting_structure": "a calculated one from the Alexandria database"}, "ground_state": {"method": "r²SCAN+U+rVV10", "program": "dft", "energy_above_hull_meV_per_atom": 10, "magnetic_order": "antiferromagnetic"}, "notes_on_the_results": {"notes": ["By Löwdin's projections, Cu1's d orbitals hold 9.43 electrons, and dxy + dx²−y² − (dxz + dyz)/2 − dz² is −0.53, with z along the axis of Vzz; Cu2's d orbitals hold 9.43 electrons, and dxy + dx²−y² − (dxz + dyz)/2 − dz² is −0.53, with z along the axis of Vzz; Cu3's d orbitals hold 9.42 electrons, and dxy + dx²−y² − (dxz + dyz)/2 − dz² is −0.54, with z along the axis of Vzz. These counts move charge from anions to cations, so they compare only between sites with like neighbours, and to about 0.03 electron. A positive imbalance makes Vzz more positive, but uneven p orbitals, which aren't counted, often outweigh it.", "Where the asymmetry is near 1, Vzz's sign and axis say little.", "The remaining notes are on the crystal's structure and ground state.", "The crystal's relaxation began in space group C2/m with 18 atoms in the primitive cell, and didn't keep that symmetry.", "The electrons with a U may settle in several states, and this is the lowest that a search found in this cell."]}, "run_times": {"this_property": ["r²SCAN+U+rVV10 single point with electric field gradients (36 atoms, 64 k-points, spin-polarised): 6.6 min on 16 vCPUs (Intel Xeon).", "r²SCAN+U+rVV10 single point (36 atoms, 64 k-points, spin-polarised): 4.7 min on 16 vCPUs (Intel Xeon).", "Together these used 3.0 vCPU-hours."]}}